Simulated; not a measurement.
{"formula": "Hf3Au4", "space_group": "I4/mmm", "property": "Mössbauer parameters", "of": {"nucleus": "197Au"}, "method": {"name": "r²SCAN", "program": "dft", "known_error": "Those of linear gold(I) were 11 to 38% too small, and those of square-planar gold(III) up to 1.9 mm/s off, most of all where the measured one is near zero."}, "notes": ["Spin–orbit coupling is left out, which can move the gradients at and beside Hf and Au. In our tests it moved some heavy elements' by next to nothing, and Bi's in Bi₂Se₃ by over half.", "The line was fitted to shifts from −1.47 to +2.45 mm/s, so one outside that range may be further off."], "structure": {"cell": {"a": 3.512, "c": 21.419}, "sites": [["Hf", "2a", 0, 0, 0], ["Hf", "4e", 0, 0, 0.2934], ["Au", "4e", 0, 0, 0.1394], ["Au", "4e", 0, 0, 0.4322]], "relaxed_in": "r²SCAN", "starting_structure": "a calculated one from the Open Quantum Materials Database"}, "values": {"sites": {"Au1": {"isomer_shift_mm_per_s": null, "quadrupole_splitting_mm_per_s": -2.04, "Vzz_1e21_V_per_m2": -19.3, "asymmetry": 0, "Vzz_axis": "along c (towards a neighbouring Hf)"}, "Au2": {"isomer_shift_mm_per_s": null, "quadrupole_splitting_mm_per_s": -0.78, "Vzz_1e21_V_per_m2": -7.4, "asymmetry": 0, "Vzz_axis": "along c (along its bonds to Au and Hf)"}}}, "ground_state": {"method": "r²SCAN", "program": "dft", "energy_above_hull_meV_per_atom": 0, "magnetic_order": "none"}, "notes_on_the_results": {"notes": ["The parameters are for atoms at rest. Velocities are for the γ ray of 77.3 keV. The splitting has the sign of eQVzz, for the ground level's tabulated quadrupole moment Q of +547 mb (Stone, IAEA, INDC(NDS)-0833, 2021). A site's number counts its element's sites in the structure's order.", "At Au1 the isomer shift comes out as +4.70 mm/s.", "At Au2 the isomer shift comes out as +4.27 mm/s.", "By Löwdin's projections in the DFT code, Au1's d orbitals hold 9.55 electrons, and dxy + dx²−y² − (dxz + dyz)/2 − dz² is +0.05, with z along the axis of Vzz; Au2's d orbitals hold 9.55 electrons, and dxy + dx²−y² − (dxz + dyz)/2 − dz² is +0.02, with z along the axis of Vzz. These counts move charge from anions to cations, so they compare only between sites with like neighbours, and to about 0.03 electron. A positive imbalance makes Vzz more positive, but uneven p orbitals, which aren't counted, often outweigh it.", "The isomer shift is against a source in Pt, from the density at the nucleus by a straight line that is fitted to the measured shifts of 12 sites. It misses those by nearly a fifth of their range, so the shift isn't given as a value."]}, "run_times": {"this_property": ["r²SCAN single point with electric field gradients (7 atoms, 3,125 k-points): 75 s on 4 vCPUs (Intel Xeon).", "r²SCAN single point with electric field gradients on a coarser k-mesh as a check (7 atoms, 1,600 k-points): 42 s on 4 vCPUs (Intel Xeon).", "r²SCAN single point (7 atoms, 675 k-points): 22 s on 4 vCPUs (AMD EPYC).", "Together these used 9.3 vCPU-minutes."]}}